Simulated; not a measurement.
{"formula": "CoSn3(PO4)4", "space_group": "Pm", "property": "refractive index and optical absorption", "method": {"name": "r²SCAN+U by independent particles, moved to HSE06's gap, without excitons, local fields, phonons or spin–orbit coupling", "program": "dft", "known_error": "We have no test on magnets, and in our tests on 54 other crystals with direct gaps over 1.2 eV, it missed the refractive index measured below the gap by 3% on average."}, "notes": ["In a magnet one shift for all transitions is crude, and those within an ion's own shell, which colour many such crystals, are missing.", "The onsets share the error of HSE06's gap. In our tests on 44 magnetic insulators of 3d metals, HSE06 missed the measured gap, mostly an edge of absorption, by 0.7 eV on average, and was usually too wide.", "The remaining notes are on the crystal's structure and ground state.", "In our tests on oxides, the gap in r²SCAN with a U missed measured ones by 0.5 eV on average, and was about as often too wide as too narrow.", "r²SCAN+U can choose the wrong magnetic order, or give one to a crystal that really has none."], "structure": {"cell": {"a": 4.999, "b": 6.038, "c": 10.146, "beta": 89.97}, "sites": [["Co", "1a", 0.0371, 0, -0.0019], ["Sn", "1a", 0.3701, 0, 0.4882], ["Sn", "1b", 0.5318, 0.5, 0.0586], ["Sn", "1b", 0.8734, 0.5, 0.5595], ["P", "1a", 0.5638, 0, 0.1834], ["P", "1a", 0.7811, 0, 0.6816], ["P", "1b", 0.0988, 0.5, 0.8825], ["P", "1b", 0.3521, 0.5, 0.3494], ["O", "1a", 0.0559, 0, 0.613], ["O", "1a", 0.2672, 0, 0.1623], ["O", "1a", 0.6305, 0, 0.3329], ["O", "1a", 0.8108, 0, 0.8279], ["O", "1b", 0.156, 0.5, 0.7387], ["O", "1b", 0.2609, 0.5, 0.2048], ["O", "1b", 0.6508, 0.5, 0.3572], ["O", "1b", 0.7947, 0.5, 0.9092], ["O", "2c", 0.24, 0.3016, 0.9553], ["O", "2c", 0.2209, 0.296, 0.4199], ["O", "2c", 0.6055, 0.1929, 0.6214], ["O", "2c", 0.7092, 0.2011, 0.1152]], "relaxed_in": "r²SCAN+U (U = 2.3 eV on Co)", "starting_structure": "a calculated one from the Materials Project"}, "values": {"refractive_index_at_long_wavelengths": 1.8, "electronic_permittivity": 3.25, "refractive_index_at_589_nm": 1.85, "refractive_index_at_589_nm_by_polarisation": {"at 30° from a": 1.83, "at 30° from c": 1.84, "along b": 1.87}, "birefringence_at_long_wavelengths": 0.02, "birefringence_at_589_nm": 0.04, "abbe_number": null, "onset_of_direct_absorption_at_1_per_μm_eV": 2.9, "onset_above_band_gap_eV": 0.82, "onset_of_direct_absorption_at_10_per_μm_eV": 3.14, "direct_absorption_at_589_nm_per_μm": 0, "efficiency_of_an_ideal_solar_cell_0.5_μm_thick_by_direct_absorption_percent": 3.9}, "ground_state": {"method": "r²SCAN+U", "program": "dft", "energy_above_hull_meV_per_atom": 108, "magnetic_order": "antiferromagnetic"}, "notes_on_the_results": {"notes": ["Every transition is moved up by 0.77 eV, which makes the least direct gap 2.25 eV, as in HSE06. The band gap in HSE06 is 2.09 eV, and without phonons nothing is absorbed between the two.", "The transition across r²SCAN+U's least direct gap is forbidden or nearly so: its Kane energy 2|p|²/m is under 0.01 eV. No transition at that point up to 3.0 eV higher has a mean Kane energy of 1 eV.", "Direct absorption that is under 1 per μm, but can still matter in a thick piece, begins at the least direct gap of 2.25 eV.", "The polarisations' onsets lie close together: their spread, from where one reaches 1 per μm to where all do, is 0.05 eV.", "Up to 9 eV, the mean ε₂, smoothed by 0.1 eV, has peaks of 0.92 at 3.1 eV, 2.5 at 5.8 eV and 3.0 at 6.4 eV.", "The mean index rises by 0.0547 from 656 to 486 nm, for an Abbe number of 15.6, which doesn't count, since the crystal absorbs at or near those wavelengths.", "Sunlight (AM1.5G) offers 12.7 mA/cm² above the band gap of 2.09 eV, of which a film 500 nm thick on a mirror, with no reflection at its front, absorbs 2.4 by direct transitions. With only the radiative loss of a perfect absorber with that gap, a film's efficiency would be 3.9%."]}, "run_times": {"this_property": ["HSE06 single point with band energies (48 atoms, 12 k-points, bands at 5 k-points, spin-polarised): 1.8 min on 32 vCPUs (AMD EPYC).", "r²SCAN+U single point with independent-particle optics (48 atoms, 64 k-points, 320 bands, k·p interpolation between the k-points, spin-polarised): 5.1 min on 16 vCPUs (AMD EPYC).", "r²SCAN+U single point with independent-particle optics (48 atoms, 64 k-points, 1 k-point for the optics, 70 empty bands, spin-polarised): 2.8 min on 16 vCPUs (AMD EPYC).", "Together these used 3.1 vCPU-hours."]}}